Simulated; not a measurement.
{"compound": "La(C12H19)3", "formula": "C36H57La", "g_per_mol": 628.8, "ligands_with_charges_guessed_from_their_bond_lengths": {"C12H19": "Cc1c(C)c(C)[c-](C(C)C)c1C, bound by 5 C"}, "crystal": "The start is a measured structure (at 163 K, William J. Evans et al., 2001, doi:10.1021/ic010554i; COD 4320649). As it's used here, it's in C2/c and is made of molecules, with 4 C36H57La in a primitive cell.", "method": "Plane-wave PAW DFT in VASP 6.6.1, at 520 eV, without spin–orbit coupling. rev-vdW-DF2 relaxed the crystal, with its cell and in its starting symmetry unless a mode at Γ proved clearly unstable, and the free molecule. r²SCAN-D4, r²SCAN+rVV10 and, in all but the dearest crystals, PBE0-D4 are single points on those structures. The compound is taken to stay this crystal and to evaporate whole: melting, other crystal forms, the loss of a ligand and decomposition weren't calculated, so a value doesn't show that it can be sublimed. Each molecule is in a cube that keeps it over 9 Å from its images, with a dipole correction. The crystal's k-mesh is 2×1×1 for its energies, in a primitive cell of 10.2×18.4×18.5 Å, and repeats over at least 10.5 Å for its relaxation. PBE0's exact exchange is cut off at 7 Å in both phases. No larger or smaller molecule was tried in the vapour. Its vibrations weren't calculated, so it has no vapour pressure, and the crystal's stability is untested.", "known_errors": ["In a check against measurements, rev-vdW-DF2 met our marks for enthalpies and temperatures, but missed our mark for changes between like compounds. They're mostly halides, carbonyls, cyclopentadienyls and β-diketonates, with no amide or alkoxide. Some vibrations, single points and gases' shapes were redone after its first scores.", "On 69 measured crystals the enthalpy's mean error was 13% in rev-vdW-DF2, 13% in r²SCAN-D4, 19% in r²SCAN+rVV10 and 11% in PBE0-D4, with biases of +8%, +3%, +17% and +3%. Part of that is the measurements', as two of one compound differ by 13% on average, in the 39 that have several. In rev-vdW-DF2 the change between 92 like pairs was off by 14 kJ/mol (81% of its mean size), with the right sign in 40 of the 53 changes of 10 kJ/mol or more.", "On 29, the kelvins at which a measured pressure is reached were off by 8%, 12%, 8% and 12%, in that order of methods, and the pressures by a mean 1.0, 1.6, 1.0 and 1.7 powers of ten. For the 16 metal-organics, hypothetical packings included, log10 of the calculated pressure over the measured one averaged +1.2, +1.9, +0.1 and +2.4, and 9 M(acac)3's entropies of sublimation were 12 to 20% too high, which r²SCAN+rVV10's high enthalpies offset.", "Hypothetical packings were off by 24% in 25 enthalpies and 15% in 6 temperatures, in rev-vdW-DF2. The worst temperature, ZrBr4's, was off by -44%.", "A second DFT program, our DFT code, repeated 44 early crystals' static energies on the same structures. It differed by a mean 1.5% in r²SCAN+rVV10, but was always lower in rev-vdW-DF2: by 4 to 7% for compounds with carbon, and by up to 18% for halides.", "In small crystals, 680 eV (six tested) or finer grids (five) moved the static energies by 0.6% at most. Another 3 Å on the least vacuum and the mesh's least repeat (eleven) moved them by up to 0.3%, or 2% in SbI3. A larger cell for the vibrations moved six crystals' entropies by up to 1.6%, and their lowest optical modes by up to 7%, but in 39 whose first cell had forces of over 0.04 eV/Å it moved the entropy by up to 6%, and in 17 of those a low mode by 10 to 58%. ", "For a random 30 early molecules of over 35 atoms, a longer search of the gas's shapes, from another seed, gained at most 0.6 kJ/mol (0.3% of the static energy). "], "spin": {"net_unpaired_electrons": "0", "about": "No other spin of the crystal's own molecule was calculated."}, "sublimation": [{"change": "La(C12H19)3, crystal → La(C12H19)3, gas", "static_energy_kJ_per_mol": {"rev-vdW-DF2": 180.7, "r²SCAN-D4": 152.4, "r²SCAN+rVV10": 184.7, "PBE0-D4": 140.7, "range": "44.0 kJ/mol, 27% of their mean size"}, "enthalpy_at_298_K_kJ_per_mol_guessed_as_2RT_less": {"rev-vdW-DF2": 175.8, "r²SCAN-D4": 147.5, "r²SCAN+rVV10": 179.7, "PBE0-D4": 135.8, "range": "43.9 kJ/mol, 27% of their mean size"}}], "parts_of_the_first_static_energy_kJ_per_mol": {"parting_the_rigid_molecules_in_rev-vdW-DF2": 189.6, "their_relaxing_in_the_gas_in_rev-vdW-DF2": -8.9, "the_D4_term_of_r²SCAN-D4": 111.2, "the_D4_term_of_PBE0-D4": 172.4}, "in_rev-vdW-DF2": {"mean_bonds_Å": {"measured": {"La–C": 2.921}, "relaxed_crystal": {"La–C": 2.916}, "gas": {"La–C": 2.921}}, "crystal": {"density_g_per_cm3": 1.353, "short_contacts_between_molecules_Å": {"C···H": 2.51, "H···H": 2.2, "C···C": 3.36}, "space_group": "C2/c", "hall_symbol": "-C 2yc", "cell_Å_and_degrees": [35.346, 10.2, 18.491, 90.0, 112.175, 90.0], "fractional_sites": "La 0.6287 0.2733 0.7118; C 0.5376 0.3912 0.4936; C 0.5775 0.3519 0.4081; C 0.5124 0.1188 0.5994; C 0.5169 0.8913 0.6579; C 0.7305 0.3810 0.8930; C 0.7095 0.5662 0.9617; C 0.7259 0.2635 0.6597; C 0.7028 0.5476 0.6822; C 0.6846 0.9975 0.8561; C 0.6821 0.9456 0.6904; C 0.5559 0.3095 0.8270; C 0.5478 0.5256 0.7076; C 0.6508 0.1372 0.5252; C 0.6077 0.5925 0.5752; C 0.5929 0.0142 0.8449; C 0.5881 0.9550 0.5703; C 0.6512 0.2811 0.9409; C 0.6343 0.6703 0.7605; C 0.5742 0.3187 0.4866; C 0.5340 0.0319 0.6708; C 0.7007 0.4957 0.8832; C 0.6829 0.3144 0.6297; C 0.6717 0.4449 0.6414; C 0.6474 0.0186 0.7832; C 0.6460 0.9962 0.7059; C 0.5922 0.3692 0.8165; C 0.5881 0.4742 0.7627; C 0.6485 0.2536 0.5727; C 0.6297 0.4631 0.5933; C 0.6066 0.0352 0.7785; C 0.6045 0.0035 0.6532; C 0.6342 0.3592 0.8664; C 0.6271 0.5331 0.7818; C 0.6148 0.3425 0.5527; C 0.5802 0.0327 0.6982; C 0.6561 0.4579 0.8429; H 0.5087 0.3472 0.4541; H 0.5371 0.4952 0.4774; H 0.5378 0.3874 0.5533; H 0.5485 0.3323 0.3588; H 0.6018 0.2946 0.3990; H 0.5854 0.4560 0.4063; H 0.5188 0.0879 0.5481; H 0.5221 0.2221 0.6119; H 0.9790 0.6162 0.5829; H 0.5317 0.8310 0.7106; H 0.5219 0.8431 0.6090; H 0.9837 0.3913 0.6444; H 0.7625 0.4150 0.9182; H 0.7259 0.3346 0.8362; H 0.7269 0.3046 0.9320; H 0.7408 0.6068 0.9845; H 0.6878 0.6474 0.9546; H 0.7067 0.4998 0.0064; H 0.7276 0.1660 0.6356; H 0.7399 0.2555 0.7241; H 0.7460 0.3291 0.6425; H 0.7275 0.5474 0.6593; H 0.7178 0.5324 0.7458; H 0.6896 0.6467 0.6729; H 0.6951 0.8944 0.8605; H 0.7110 0.0587 0.8590; H 0.6784 0.0175 0.9091; H 0.7053 0.0208 0.6947; H 0.6980 0.8695 0.7336; H 0.6730 0.9003 0.6323; H 0.5355 0.3878 0.8326; H 0.5370 0.2476 0.7776; H 0.5648 0.2495 0.8802; H 0.5301 0.5698 0.7396; H 0.5281 0.4481 0.6703; H 0.5514 0.6019 0.6687; H 0.6705 0.0584 0.5599; H 0.6636 0.1677 0.4816; H 0.6206 0.0954 0.4923; H 0.5963 0.6121 0.5119; H 0.5812 0.5985 0.5925; H 0.6283 0.6735 0.6043; H 0.5911 0.9076 0.8542; H 0.6140 0.0554 0.9002; H 0.5623 0.0540 0.8336; H 0.5664 0.8737 0.5634; H 0.6127 0.9164 0.5537; H 0.5717 0.0295 0.5265; H 0.6742 0.2076 0.9416; H 0.6268 0.2292 0.9524; H 0.6660 0.3466 0.9912; H 0.6356 0.7376 0.8084; H 0.6632 0.6828 0.7519; H 0.6095 0.7068 0.7079; H 0.5675 0.2125 0.4859; H 0.5262 0.0729 0.7188; H 0.7071 0.5682 0.8449"}, "gas": {"La(C12H19)3": {"search": "The learned potential OrbMol-v2 relaxed 40 shaken starts, with any groups turned, and no other isomer tried. DFT relaxed the shape that it has in the crystal's start, and the potential's lowest. They ended within 0.3 kJ/mol.", "ligand_atoms_at_bonding_distance": "La has 15 C", "dipole_D": 0.33, "structure_Å": "La -0.008 -0.134 -0.003; C 1.774 3.513 1.145; C 4.227 2.913 1.090; C -0.922 3.389 -1.629; C -1.644 2.906 -4.012; C -0.815 -3.510 0.933; C -2.701 -3.637 2.618; C 3.115 -2.551 -0.022; C 2.092 -2.045 2.827; C -0.996 -2.749 -2.789; C 1.778 -1.547 -3.277; C -3.646 1.528 0.299; C -1.770 2.311 2.597; C 3.915 0.260 -1.256; C 1.917 1.133 3.308; C -3.071 -0.358 -2.846; C 1.565 1.680 -3.102; C -3.679 -1.672 0.041; C -0.843 -0.389 4.025; C 2.823 2.550 0.569; C -1.553 2.358 -2.575; C -1.493 -2.820 2.129; C 2.663 -1.204 0.469; C 2.153 -0.966 1.784; C -0.679 -1.294 -2.596; C 0.621 -0.730 -2.778; C -2.686 0.562 0.930; C -1.838 0.925 2.022; C 2.948 0.054 -0.126; C 2.084 0.443 1.983; C -1.614 -0.228 -2.513; C 0.497 0.689 -2.732; C -2.685 -0.858 0.820; C -1.352 -0.271 2.618; C 2.529 1.078 0.778; C -0.889 0.999 -2.524; C -1.812 -1.370 1.834; H 1.932 4.531 0.753; H 1.828 3.570 2.241; H 0.749 3.210 0.878; H 4.468 3.967 0.871; H 4.998 2.281 0.626; H 4.289 2.772 2.181; H 0.115 3.627 -1.907; H -0.916 3.018 -0.588; H -1.493 4.332 -1.633; H -2.118 2.171 -4.680; H -0.650 3.141 -4.422; H -2.244 3.831 -4.039; H -0.515 -4.543 1.176; H 0.114 -2.984 0.632; H -1.482 -3.553 0.059; H -2.378 -4.628 2.977; H -3.210 -3.122 3.448; H -3.436 -3.798 1.817; H 3.682 -2.469 -0.960; H 2.289 -3.264 -0.199; H 3.781 -3.033 0.718; H 3.075 -2.546 2.905; H 1.360 -2.839 2.608; H 1.860 -1.647 3.823; H -1.023 -3.015 -3.864; H -0.241 -3.405 -2.325; H -1.976 -3.022 -2.370; H 2.182 -2.251 -2.534; H 1.458 -2.154 -4.142; H 2.606 -0.915 -3.622; H -4.409 1.841 1.036; H -3.158 2.451 -0.052; H -4.185 1.093 -0.551; H -2.680 2.542 3.185; H -1.701 3.086 1.816; H -0.912 2.447 3.271; H 3.807 -0.477 -2.060; H 4.947 0.158 -0.869; H 3.845 1.260 -1.701; H 2.804 1.750 3.532; H 1.046 1.802 3.361; H 1.821 0.406 4.125; H -3.207 -0.173 -3.928; H -3.459 -1.365 -2.649; H -3.715 0.363 -2.325; H 1.216 2.352 -3.902; H 2.461 1.170 -3.480; H 1.889 2.326 -2.269; H -3.229 -2.469 -0.572; H -4.278 -1.042 -0.626; H -4.386 -2.164 0.732; H -1.677 -0.699 4.682; H -0.050 -1.137 4.151; H -0.472 0.566 4.415; H 2.841 2.723 -0.523; H -2.592 2.214 -2.234; H -0.762 -2.819 2.956"}}}, "run_times": ["r²SCAN single point on a molecule, to choose its spin, in VASP (94 atoms): 93 s on 32 vCPUs (AMD EPYC).", "rev-vdW-DF2 relaxation of a crystal and its cell in VASP (376 atoms): 4,575 s on 32 vCPUs (AMD EPYC).", "single points on a crystal, up to r²SCAN+rVV10, in VASP (376 atoms): 2,081 s on 32 vCPUs (Intel Xeon).", "single points on a crystal, up to PBE0, in VASP (376 atoms): 8,162 s on 32 vCPUs (AMD EPYC).", "rev-vdW-DF2 single point on a molecule in its crystal's shape, in VASP (94 atoms): 180 s on 32 vCPUs (AMD EPYC).", "a search of a molecule's shapes, with the learned potential OrbMol-v2 (94 atoms): 694 s on 8 vCPUs (AMD EPYC).", "rev-vdW-DF2 relaxation of a molecule in VASP, 2 runs (94 atoms): 1,220 to 2,051 s each on 32 vCPUs (AMD EPYC).", "single points on a molecule, up to r²SCAN+rVV10, in VASP (94 atoms): 641 s on 32 vCPUs (Intel Xeon).", "single points on a molecule, up to PBE0, in VASP (94 atoms): 546 s on 32 vCPUs (AMD EPYC)."]}